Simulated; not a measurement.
{"formula": "C5H3Br2Cl2HgN", "space_group": "P2_1/c", "property": "electric field gradients and quadrupole couplings", "method": {"name": "r²SCAN+rVV10", "program": "dft", "known_error": "These runs use's own PAW data, which differ from the ground state's."}, "notes": ["The gradients are for atoms at rest. Vzz is the tensor's principal value of largest size. A coupling is the size of eQVzz/h, for the isotope's tabulated quadrupole moment Q (Stone, IAEA, INDC(NDS)-0833, 2021). A site's number counts its element's sites in the structure's order.", "Spin–orbit coupling is left out, which can move the gradients at and beside Hg. In our tests it moved some heavy elements' by next to nothing, and Bi's in Bi₂Se₃ by over half.", "We haven't compared a gradient at Hg with measurement, so the known error doesn't cover it.", "Our tests had no ²H, and no ¹⁴N in a molecule. Where water or a CH₃, NH₃ or NH₄ group turns, a measured coupling is an average, and can be far smaller.", "The remaining notes are on the crystal's structure and ground state.", "In a crystal of molecules, the gap in r²SCAN+rVV10 was typically 35 to 45% narrower than by G₀W₀ in our tests."], "caution": "Some of these results are doubtful; see the notes after them.", "structure": {"cell": {"a": 3.997, "b": 17.559, "c": 13.548, "beta": 88.72}, "sites": [["Hg", "4e", 0.1403, 0.2342, 0.0527], ["C", "4e", 0.0232, 0.5147, 0.7366], ["C", "4e", 0.083, 0.5889, 0.8845], ["C", "4e", 0.1376, 0.5219, 0.8321], ["C", "4e", 0.1457, 0.0765, 0.8023], ["C", "4e", 0.1949, 0.1422, 0.7466], ["N", "4e", 0.0806, 0.1471, 0.6551], ["H", "4e", 0.0637, 0.037, 0.1946], ["H", "4e", 0.1708, 0.5959, 0.9591], ["H", "4e", 0.3278, 0.191, 0.7754], ["Br", "4e", 0.2288, 0.7258, 0.0845], ["Br", "4e", 0.5294, 0.164, 0.163], ["Cl", "4e", 0.2993, 0.071, 0.9201], ["Cl", "4e", 0.3421, 0.0528, 0.3867]], "relaxed_in": "r²SCAN+rVV10", "starting_structure": "a measured one from the Crystallography Open Database"}, "values": {"sites": {"Hg": {"Vzz_1e21_V_per_m2": -39.6, "asymmetry": 0.45, "Vzz_axis": "towards a neighbouring Br", "isotope": "201Hg", "quadrupole_coupling_size_MHz": 370, "highest_NQR_line_MHz": 191}, "C1": {"Vzz_1e21_V_per_m2": 3.26, "asymmetry": 0.21}, "C2": {"Vzz_1e21_V_per_m2": 2.72, "asymmetry": 0.79}, "C3": {"Vzz_1e21_V_per_m2": -3.44, "asymmetry": 0.38}, "C4": {"Vzz_1e21_V_per_m2": -3.46, "asymmetry": 0.41}, "C5": {"Vzz_1e21_V_per_m2": 2.75, "asymmetry": 0.82}, "N": {"Vzz_1e21_V_per_m2": -7.46, "asymmetry": 0.28, "isotope": "14N", "quadrupole_coupling_size_MHz": 3.69, "highest_NQR_line_MHz": 3.03}, "H1": {"Vzz_1e21_V_per_m2": 2.67, "asymmetry": 0.06, "isotope": "2H", "quadrupole_coupling_size_MHz": 0.184, "highest_NQR_line_MHz": 0.141}, "H2": {"Vzz_1e21_V_per_m2": 2.64, "asymmetry": 0.09, "isotope": "2H", "quadrupole_coupling_size_MHz": 0.182, "highest_NQR_line_MHz": 0.141}, "H3": {"Vzz_1e21_V_per_m2": 2.62, "asymmetry": 0.09, "isotope": "2H", "quadrupole_coupling_size_MHz": 0.181, "highest_NQR_line_MHz": 0.14}, "Br1": {"Vzz_1e21_V_per_m2": 41.2, "asymmetry": 0.18, "isotope": "79Br", "quadrupole_coupling_size_MHz": 308, "highest_NQR_line_MHz": 155}, "Br2": {"Vzz_1e21_V_per_m2": 39.4, "asymmetry": 0.23, "isotope": "79Br", "quadrupole_coupling_size_MHz": 294, "highest_NQR_line_MHz": 149}, "Cl1": {"Vzz_1e21_V_per_m2": 36.0, "asymmetry": 0.15, "isotope": "35Cl", "quadrupole_coupling_size_MHz": 71.2, "highest_NQR_line_MHz": 35.7}, "Cl2": {"Vzz_1e21_V_per_m2": 36.5, "asymmetry": 0.15, "isotope": "35Cl", "quadrupole_coupling_size_MHz": 72.1, "highest_NQR_line_MHz": 36.2}}}, "ground_state": {"method": "r²SCAN+rVV10", "program": "dft", "energy_above_hull_meV_per_atom": 223, "magnetic_order": "none"}, "notes_on_the_results": {"notes": ["Where the asymmetry is near 1, Vzz's sign and axis say little.", "The remaining notes are on the crystal's structure and ground state.", "Its volume ends 5% smaller than in the measured structure from which it began. The calculation leaves out thermal and zero-point expansion."]}, "run_times": {"this_property": ["r²SCAN+rVV10 single point with electric field gradients (56 atoms, 56 k-points): 79 s on 4 vCPUs (Intel Xeon)."]}}